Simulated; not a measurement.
{"reaction": "[Ba(NO₃)(H₂O)₈]⁺ ⇌ [Ba(NO₃)(OH)(H₂O)₇] + H⁺", "what": "Loss of a proton from Ba(II) with 1 × nitrate, at a net charge of +1", "ligand": {"name": "nitrate", "as_a_neutral_molecule": "HNO₃", "SMILES_without_its_movable_protons,_and_with_its_donors_numbered": "[O-:1][N+]([O-:2])=[O:3]"}, "about": "An equilibrium in water at 25 °C and infinite dilution, of the sort that decides what wet etches, cleans and polishes dissolve and keep in solution. A complex here has one central atom, and is given in its lowest form found, with whatever number of bound waters that has. Ions and ligands are crossed to fill series, so many of these species would really precipitate, polymerise or react further, or form too slowly to be seen, and none of that is considered.", "series": ["Loss of a proton from M(II) with 1 × nitrate, at a net charge of +1", "Loss of a proton from Ba(II) with 1 × L, at a net charge of +1", "Loss of a proton from Ba(II) with n × nitrate, at a net charge of +2 − n", "Loss of a proton from Ba(II) with 1 × nitrate, at a net charge of q"], "method": {"solvent": "There are two models of the water, both inside a continuum. The fuller one gives each solute 12 explicit outer waters, beyond any that are bound to its centre. The other has no outer waters. The continuum has no hydrogen bonds, and hydrates small or highly charged ions too weakly, so without outer waters a reaction that neutralises charge is often too favourable by many powers of ten.", "structures": "The learned potential OrbMol-v2, with a cheap continuum and corrections from DFT, searched the number of bound waters, the donors, the protons' places, the shape and the conformation. The lowest forms were then relaxed in B3LYP-D4 by PySCF, in C-PCM water with SMD's radii, with def2-SVP on H to F, def2-TZVP on heavier atoms (less the main groups' f functions), and diffuse functions on N, chalcogens and halogens. They were ranked by their free energy in ωB97M-V, the main method, less 8 kJ/mol for each bound water, which is our estimate of its gain from outer waters. The lowest was given outer waters, as were any close second and any likely form with one or two more bound waters, which may last only among outer ones. The lowest of those was then taken, by that method and the potential's vibrations, or by DFT's own where those were in doubt. It's used in every method. The model with no outer waters uses the form from which that cluster was begun, which needn't be its own lowest. Except under its clusters, a species is described below as it is with no outer waters.", "outer_waters": "The learned potential searched about 250 arrangements of the outer waters on that form, and B3LYP-D4 relaxed the whole of the likeliest cluster in which the solute keeps its protons and ligands. Its vibrations are from one-sided differences of DFT's forces, less the potential's estimate of their anharmonic error. A solute X has the chemical potential of X(H₂O)₁₂, less that of (H₂O)₁₂ at a twelfth of the liquid's concentration. One minimum so stands for the liquid's many arrangements. Bound waters may come off as it relaxes, which leaves more than 12 outer ones, and those further ones are subtracted at water's own chemical potential. The solute's conformation isn't searched again among the waters, so it may keep an inner hydrogen bond that they would really open. A free ligand, or an ion with only water's ligands, usually has the mean of two or three independent searches. Any CCSD(T) value with outer waters is ωB97M-V's, plus what CCSD(T) changes in the reaction without them, in which each proton is for this counted as H₃O⁺ less H₂O. There is none if a species has another form among the waters.", "free_energies": "All methods share the terms for nuclear motion: a rigid rotor with B3LYP-D4's unscaled harmonic vibrations, from differences of its forces, with Grimme's free-rotor entropy for modes under about 100 cm⁻¹. Small imaginary wavenumbers, which waters' nearly free turns often give, count as real. The terms include the spin's multiplicity and the symmetry number, which for a complex and its clusters is that of its donors on the nearest ideal polyhedron, halved if it's chiral and its ligand isn't. A linear complex has the whole molecule's, if that is larger. Other forms, conformers and orbital degeneracy aren't counted. Solutes are at 1 mol/L, and water is the pure liquid.", "energies": "Final energies are single points by PySCF, in the def2-TZVPD basis with density fitting, in SMD's continuum of water at 25 °C, with SMD18's radii for Br and I and at least 2 Å for each metal. Elements past Kr have def2's scalar-relativistic core potentials, and there is no other relativity, no spin–orbit coupling and no counterpoise correction. The second continuum is C-PCM, with 1.2 times the van der Waals radii (1.32 Å for H, and at least 2.4 Å for metals) and no surface tensions. The values in a vacuum are on the same structures. There most ions with two or more negative charges don't bind their last electrons, which only the basis holds in. Ba's radius in SMD is set to 2.68 Å, from Mantina and colleagues (doi:10.1021/jp8111556), in place of PySCF's default of 2.49 Å.", "water": "With outer waters, a water molecule's chemical potential is the step from (H₂O)₁₂ to (H₂O)₁₃, by the means of about 16 searches of each. Without them, it's that of one molecule in the continuum, at 55.34 mol/L.", "protons": "With outer waters, the proton's chemical potential is calculated, as the step from (H₂O)₁₂ to H⁺(H₂O)₁₂. Without them it isn't calculated: its hydration free energy is −1112.5 kJ/mol, which Tissandier and colleagues derived from measurements (as given by Kelly, Cramer and Truhlar, J. Phys. Chem. B 111, 408).", "properties": "Charges, spins and Wiberg's bond orders are of ωB97M-V's orbitals in SMD, in intrinsic atomic orbitals that are built on the free atoms' Hartree–Fock orbitals. The frontier levels are that calculation's too, where the lowest empty one is often a diffuse state, and the dipole is about the centre of mass.", "tests": "Of 464 species that were searched again with twice the starts, 13 came out over 14 kJ/mol lower with outer waters, which is 2.5 powers of ten in a constant, and 13 as much higher. The largest fall was 25 kJ/mol. Of 925 searches of outer waters on ions that had several, 1 ended over 25 kJ/mol above their middle one, or the lower of two. Such a stray is left out, but wouldn't be noticed in a complex with a ligand, which nearly always has only one. In 189 reactions with no outer waters, ωB97M-V/def2-QZVPPD was 2.9 kJ/mol from the main method on average (4.2% of their free energies' mean size). In 189 reactions with no outer waters, ωB97M-V by Psi4 was 0.9 kJ/mol from the main method on average (1.3% of their free energies' mean size).", "runs": "The runs below include those on rival forms, whose warnings needn't apply to the forms that are used."}, "results": [{"model": "with 12 outer waters", "equation": "[Ba(NO₃)(H₂O)₈]⁺ ⇌ [Ba(NO₃)(OH)(H₂O)₇] + H⁺", "known_error": "Against 183 pKa values of complexes and oxoacids that were measured, or follow from measured constants, ωB97M-V's values with 12 outer waters were 1.6 powers of ten off on average (26% of their mean size), with a mean error of −0.3. The other methods' average misses were: PBE0-D3(BJ) 2.2, r²SCAN-D4 2.6, CCSD(T) 2.1 (on 81). Between like-charged cases that differ only in the ion or the ligand, the 1548 changes were off by 55% of their measured mean size, and 90% of the 1221 of a power of ten or more had the right sign. Within one oxidation state, the 563 changes were off by 80% of their measured mean size, and 85% of the 362 of a power of ten or more had the right sign. The check of ωB97M-V, whose marks were 2 powers of ten, 50% and 85%, was missed. For the 50 with this case's charges, the mean error was −0.1, with a standard deviation of 2.5. For the 4 with this ion, the mean error was −0.5. Too few have this ligand to give an error for those.", "scatter": "Independent searches of one solute's outer waters scatter by about 6 kJ/mol, which here is a standard deviation of about 1.4 in the value.", "pKa": {"ωB97M-V": 17.9, "PBE0-D3(BJ)": 16.3, "r²SCAN-D4": 16.1}, "agreement": "The 3 methods agree in sign, and span 1.8, or 10% of ωB97M-V's value. They share the structures and the model of the water, whose errors aren't in that spread."}, {"model": "with no outer waters", "equation": "[Ba(NO₃)(H₂O)₈]⁺ ⇌ [Ba(NO₃)(OH)(H₂O)₇] + H⁺", "known_error": "Against 184 pKa values of complexes and oxoacids that were measured, or follow from measured constants, ωB97M-V's values with no outer waters were 3.7 powers of ten off on average (61% of their mean size), with a mean error of −1.6. The other methods' average misses were: PBE0-D3(BJ) 3.7, r²SCAN-D4 3.6, LC-ωPBE-D3(BJ) 3.8, CCSD(T) 4.3 (on 98). Between like-charged cases that differ only in the ion or the ligand, the 1583 changes were off by 91% of their measured mean size, and 87% of the 1256 of a power of ten or more had the right sign. Within one oxidation state, the 564 changes were off by 118% of their measured mean size, and 85% of the 363 of a power of ten or more had the right sign. The check of ωB97M-V, whose marks were 2 powers of ten, 50% and 85%, was missed. For the 50 with this case's charges, the mean error was −2.6, with a standard deviation of 3.1. For the 4 with this ion, the mean error was −2.1. Too few have this ligand to give an error for those.", "pKa": {"ωB97M-V": 17.8, "PBE0-D3(BJ)": 18.3, "r²SCAN-D4": 16.7, "LC-ωPBE-D3(BJ)": 20.0}, "agreement": "The 4 methods agree in sign, and span 3.3, or 19% of ωB97M-V's value. They share the structures and the model of the water, whose errors aren't in that spread.", "in_another_continuum": {"ωB97M-V in C-PCM": 15.4}}], "free_energy's_parts_kJ_per_mol": {"ωB97M-V energy in a vacuum": 1010.9, "ωB97M-V SMD solvation": 220.1, "the protons' cited hydration": -1112.5, "B3LYP-D4 nuclear motion, with spin and symmetry": -17.2, "total with no outer waters": 101.3, "ωB97M-V change to the model with outer waters": 0.8, "total with 12 outer waters": 102.1}, "species": [{"species": "[Ba(NO₃)(H₂O)₈]⁺", "spin": "singlet", "coordination_number": 9, "shape": "capped square antiprismatic", "bonds_to_the_centre": [{"donor": "O of NO₃", "B3LYP-D4_lengths_Å": [2.89], "ωB97M-V_bond_orders": [0.05]}, {"donor": "H₂O", "B3LYP-D4_lengths_Å": [2.826, 2.83, 2.833, 2.834, 2.845, 2.859, 2.864, 2.871], "ωB97M-V_bond_orders": [0.04, 0.04, 0.04, 0.04, 0.04, 0.04, 0.04, 0.04]}], "ωB97M-V_charges_e": {"Ba": 1.82, "NO₃": -0.89, "H₂O, on average": 0.01}, "most_positive_proton": {"on": "O", "ωB97M-V_charge_e": 0.421, "B3LYP-D4_bond_length_Å": 0.97}, "ωB97M-V_levels_eV": {"highest filled": -10.241, "lowest empty": 0.275}, "ωB97M-V_dipole_D": 22.01, "ωB97M-V_SMD_solvation_energy_kJ_per_mol": -401.2, "B3LYP-D4_zero_point_energy_kJ_per_mol": 527.0, "symmetry_number": 1, "searched": {"relaxations by the learned potential": 176, "constitutions ranked by DFT": 16, "forms that DFT began to relax": 9}, "other_forms": [{"form": "[Ba(NO₃)(H₂O)₇]⁺", "spin": "singlet", "shape": "capped square antiprismatic", "donors": {"O of NO₃": 2, "H₂O": 7}, "free_energy_above_it_with_no_outer_waters_kJ_per_mol": {"ωB97M-V": -14.0, "PBE0-D3(BJ)": -13.5, "r²SCAN-D4": -11.0, "LC-ωPBE-D3(BJ)": -17.8}}, {"form": "[Ba(NO₃)(H₂O)₆]⁺", "spin": "singlet", "shape": "dodecahedral", "donors": {"O of NO₃": 2, "H₂O": 6}, "free_energy_above_it_with_no_outer_waters_kJ_per_mol": {"ωB97M-V": -9.9, "PBE0-D3(BJ)": -12.3, "r²SCAN-D4": -5.8, "LC-ωPBE-D3(BJ)": -17.5}}], "B3LYP-D4_harmonic_wavenumbers_cm⁻¹": "13 24 32 36 40 43 47 55 59 60 63 67 73 79 81 83 93 94 98 107 112 116 126 132 138 146 154 155 158 165 167 171 180 184 188 190 198 205 219 257 262 295 299 302 308 321 350 355 386 514 674 736 737 837 1109 1343 1424 1572 1573 1575 1577 1577 1584 1585 1602 3595 3647 3766 3769 3769 3770 3770 3770 3821 3824 3843 3848 3848 3850 3850 3852", "B3LYP-D4_atoms_Å": "Ba 0.000 0.000 0.000; O 2.097 1.891 0.616; N 2.838 2.625 -0.081; O 3.750 3.279 0.447; O 2.649 2.693 -1.327; O -0.165 2.321 -1.681; O -0.360 -2.334 -1.586; O -1.762 -1.702 1.408; O 1.965 -1.893 0.759; O -2.459 0.060 -1.408; O -1.399 2.086 1.303; O 0.476 0.099 2.817; O 2.095 -0.067 -1.951; H 2.414 0.855 -2.005; H -1.697 -1.821 2.369; H -1.803 2.004 2.181; H 2.408 -2.467 0.114; H -2.954 -0.736 -1.656; H 0.876 -0.675 3.243; H -0.450 2.233 -2.603; H -0.771 -2.299 -2.463; H 0.775 2.589 -1.731; H 1.002 0.849 3.138; H 1.906 -2.427 1.566; H -2.635 0.695 -2.119; H 1.921 -0.329 -2.867; H -1.950 2.730 0.833; H -2.030 -2.569 1.068; H 0.346 -2.993 -1.671", "forms_compared_with_outer_waters": {"about": "Each is from its own search, and as DFT left it. Their free energies are by ωB97M-V and the learned potential's vibrations, and are unsure by about 10 kJ/mol. ", "forms": [{"form": "[Ba(NO₃)(H₂O)₈]⁺", "spin": "singlet", "shape": "capped square antiprismatic", "donors": {"O of NO₃": 1, "H₂O": 8}, "free_energy_kJ_per_mol": 0}, {"form": "[Ba(NO₃)(H₂O)₇]⁺", "spin": "singlet", "shape": "tricapped trigonal prismatic", "donors": {"O of NO₃": 2, "H₂O": 7}, "free_energy_kJ_per_mol": 1}]}, "its_clusters_with_outer_waters": [{"hydrogen_bonds_given_to_the_outer_waters": 14, "hydrogen_bonds_taken_from_them": 9, "ωB97M-V_charge_on_them_e": 0.21, "B3LYP-D4_bonds_to_the_centre_Å": {"O of NO₃": [2.906], "H₂O": [2.857, 2.859, 2.879, 2.88, 2.897, 2.899, 2.923, 2.938]}, "ωB97M-V_chemical_potential_less_that_with_no_outer_waters_kJ_per_mol": 11.0}], "the_first_cluster's_B3LYP-D4_atoms_Å": "Ba 0.000 0.000 0.000; O 2.381 1.589 0.505; N 2.552 2.787 0.838; O 3.226 3.056 1.852; O 2.046 3.703 0.152; O 0.187 2.455 -1.575; O -0.241 -2.209 -1.798; O -1.853 -1.736 1.356; O 1.476 -2.236 0.993; O -2.204 0.310 -1.854; O -2.010 1.796 1.068; O 0.592 0.211 2.811; O 2.321 0.009 -1.800; H 2.721 0.751 -1.312; H -1.377 -2.137 2.116; H -2.805 1.246 1.265; H 1.563 -2.965 0.341; H -3.010 -0.221 -1.622; H 1.553 0.334 3.013; H 0.546 2.200 -2.454; H -0.346 -1.879 -2.715; H 0.885 2.975 -1.123; H 0.141 1.016 3.161; H 1.034 -2.594 1.789; H -2.485 1.247 -1.827; H 2.020 0.402 -2.653; H -2.277 2.390 0.333; H -2.106 -2.469 0.748; H 0.549 -2.797 -1.778; O 1.077 1.228 -3.910; H 0.360 0.578 -4.119; H 1.417 1.553 -4.756; O 3.300 0.534 3.294; H 3.406 1.394 2.839; H 3.650 -0.130 2.656; O -2.492 -3.324 -0.783; H -2.551 -4.285 -0.891; H -1.665 -3.035 -1.247; O -4.317 -1.231 -1.079; H -3.793 -2.056 -0.981; H -4.380 -0.868 -0.170; O 4.106 -2.044 -1.379; H 4.255 -1.872 -0.425; H 3.527 -1.294 -1.654; O -2.411 3.080 -1.363; H -1.436 3.064 -1.539; H -2.751 3.911 -1.724; O 1.979 -3.729 -1.267; H 2.171 -4.659 -1.458; H 2.834 -3.232 -1.372; O -3.972 -0.097 1.489; H -4.541 -0.163 2.270; H -3.246 -0.763 1.614; O -0.893 -0.631 -4.009; H -1.442 -0.844 -4.778; H -1.502 -0.240 -3.328; O -0.053 -2.362 3.329; H -0.081 -2.684 4.242; H 0.173 -1.398 3.369; O -0.755 2.541 3.368; H -1.301 2.390 2.557; H -1.385 2.560 4.103; O 4.038 -1.462 1.449; H 4.505 -2.160 1.932; H 3.105 -1.788 1.356"}, {"species": "[Ba(NO₃)(OH)(H₂O)₇]", "spin": "singlet", "coordination_number": 9, "shape": "irregular, and nearest to tricapped trigonal prismatic", "bonds_to_the_centre": [{"donor": "O of NO₃", "B3LYP-D4_lengths_Å": [2.773], "ωB97M-V_bond_orders": [0.06]}, {"donor": "H₂O", "B3LYP-D4_lengths_Å": [2.774, 2.785, 2.835, 2.869, 2.871, 2.873, 2.994], "ωB97M-V_bond_orders": [0.04, 0.04, 0.04, 0.04, 0.04, 0.04, "under 0.03"]}, {"donor": "OH", "B3LYP-D4_lengths_Å": [3.325], "ωB97M-V_bond_orders": ["under 0.03"]}], "ωB97M-V_charges_e": {"Ba": 1.83, "NO₃": -0.91, "H₂O, on average": -0.05, "OH": -0.58}, "most_positive_proton": {"on": "O", "ωB97M-V_charge_e": 0.425, "B3LYP-D4_bond_length_Å": 0.97}, "ωB97M-V_levels_eV": {"highest filled": -10.233, "lowest empty": 0.357}, "ωB97M-V_dipole_D": 19.57, "ωB97M-V_SMD_solvation_energy_kJ_per_mol": -181.1, "B3LYP-D4_zero_point_energy_kJ_per_mol": 510.6, "symmetry_number": 1, "searched": {"relaxations by the learned potential": 176, "constitutions ranked by DFT": 15, "forms that DFT began to relax": 9}, "other_forms": [{"form": "[Ba(NO₃)(OH)(H₂O)₆]", "spin": "singlet", "shape": "dodecahedral", "donors": {"O of NO₃": 1, "H₂O": 6, "OH": 1}, "free_energy_above_it_with_no_outer_waters_kJ_per_mol": {"ωB97M-V": 0.7, "PBE0-D3(BJ)": -0.6, "r²SCAN-D4": 2.1, "LC-ωPBE-D3(BJ)": -2.7}}], "B3LYP-D4_harmonic_wavenumbers_cm⁻¹": "11 18 22 28 36 40 44 49 55 70 88 90 103 105 122 126 136 140 155 161 167 171 178 186 193 208 213 230 237 248 294 305 323 323 331 336 343 371 396 422 483 512 516 544 573 674 736 751 830 832 915 928 1012 1116 1350 1418 1559 1576 1577 1593 1603 1620 1636 3018 3087 3104 3211 3482 3668 3765 3819 3819 3820 3820 3822 3826 3828 3844", "B3LYP-D4_atoms_Å": "Ba 0.000 0.000 0.000; O -2.575 -0.566 -0.861; N -3.219 -0.953 -1.872; O -4.459 -0.906 -1.871; O -2.602 -1.385 -2.874; O 0.141 -1.325 -2.445; O 0.630 -2.602 0.726; O -0.592 2.614 1.037; O 2.850 0.192 -0.272; O 0.879 2.224 -1.588; O 2.051 2.494 0.789; O 1.387 0.655 2.571; O -1.268 -0.344 2.512; H 3.411 -0.335 0.316; H -0.466 -0.079 3.002; H 0.394 2.791 1.065; H 2.143 0.101 2.815; H -0.795 -1.388 -2.744; H 0.866 -2.884 1.624; H 1.443 2.516 -0.813; H 2.639 3.231 1.008; H -0.892 2.671 1.956; H 1.771 1.425 2.050; H -1.551 -1.181 2.910; H 1.501 2.047 -2.308; H 2.794 1.098 0.150; H 0.642 -1.012 -3.214; H 1.069 -3.237 0.140", "its_clusters_with_outer_waters": [{"hydrogen_bonds_given_to_the_outer_waters": 8, "hydrogen_bonds_taken_from_them": 7, "ωB97M-V_charge_on_them_e": 0.03, "B3LYP-D4_bonds_to_the_centre_Å": {"O of NO₃": [2.802], "H₂O": [2.787, 2.789, 2.828, 2.854, 2.908, 2.914, 2.966], "OH": [3.386]}, "ωB97M-V_chemical_potential_less_that_with_no_outer_waters_kJ_per_mol": 4.7}], "the_first_cluster's_B3LYP-D4_atoms_Å": "Ba 0.000 0.000 0.000; O -2.706 0.299 -0.662; N -3.546 -0.340 -1.342; O -4.626 -0.691 -0.820; O -3.303 -0.621 -2.534; O -0.549 -1.303 -2.404; O 1.208 -2.512 0.478; O -0.249 2.200 1.802; O 2.652 0.577 -1.060; O 0.398 2.625 -1.187; O 2.217 2.424 0.823; O 2.208 0.106 1.977; O -1.465 -1.135 2.081; H 3.234 -0.169 -0.799; H -1.033 -1.929 2.465; H 0.700 2.458 1.625; H 2.944 -0.405 1.608; H -1.449 -1.074 -2.709; H 0.951 -2.849 1.366; H 1.126 2.772 -0.524; H 2.837 3.125 1.064; H -0.311 1.824 2.710; H 2.358 1.061 1.665; H -2.434 -1.323 2.017; H 0.857 2.507 -2.039; H 2.743 1.303 -0.381; H 0.072 -1.148 -3.164; H 0.904 -3.163 -0.197; O 0.469 -3.829 -1.821; H 1.343 -3.620 -2.238; H -0.076 -3.043 -2.054; O 1.377 -0.923 -4.247; H 1.630 0.021 -4.118; H 1.187 -1.043 -5.206; O -0.609 -6.146 -2.846; H -0.227 -5.322 -2.458; H -0.875 -6.678 -2.082; O 3.701 -1.885 -0.417; H 4.457 -2.232 0.080; H 2.888 -2.197 0.053; O -4.163 -1.524 1.845; H -4.396 -1.167 0.961; H -4.637 -0.960 2.475; O -0.800 0.715 4.085; H 0.013 0.262 4.392; H -1.168 0.074 3.435; O 2.005 1.623 -3.425; H 2.401 1.237 -2.600; H 2.715 2.128 -3.849; O 1.503 -0.872 4.364; H 2.232 -0.915 5.001; H 1.874 -0.455 3.541; O 0.347 -2.989 3.061; H 0.812 -2.345 3.651; H 0.273 -3.815 3.561; O -2.484 3.493 0.878; H -1.653 3.087 1.221; H -2.362 4.445 1.001; O 0.802 -1.390 -6.908; H 1.560 -1.248 -7.497; H 0.113 -0.802 -7.256; O 2.822 -2.900 -2.915; H 3.226 -2.510 -2.111; H 2.400 -2.150 -3.394"}], "run_times": ["a search by a learned potential (OrbMol-v2, with a cheap continuum), with single points and forces by B3LYP-D4 in C-PCM water in PySCF, 2 runs (28 to 29 atoms): 1,232 to 1,296 s each on 8 vCPUs (AMD EPYC).", "relaxation of the likeliest forms by B3LYP-D4 in C-PCM water, in PySCF, 3 runs (28 to 29 atoms): 479 to 1,672 s each on 16 vCPUs (AMD EPYC).", "a search by a learned potential (OrbMol-v2, with a cheap continuum), with single points by B3LYP-D4 in C-PCM water in PySCF (3 atoms): 18 s on 8 vCPUs (AMD EPYC).", "relaxation of the likeliest forms by B3LYP-D4 in C-PCM water, in PySCF (3 atoms): 17 s on 4 vCPUs (AMD EPYC).", "vibrations by B3LYP-D4 in C-PCM water, in PySCF (3 atoms): 5 s on 4 vCPUs (AMD EPYC).", "def2-TZVPD single points in PySCF, in four functionals in SMD water, and in ωB97M-V also in C-PCM and a vacuum, 7 runs (3 to 26 atoms): 11 to 1,780 s each on 4 vCPUs (AMD EPYC, Intel Xeon).", "def2-TZVPD single points in PySCF, in four functionals in SMD water, and in ωB97M-V also in C-PCM and a vacuum, 3 runs (28 to 29 atoms): 536 to 790 s each on 8 vCPUs (AMD EPYC).", "vibrations by B3LYP-D4 in C-PCM water, in PySCF, 7 runs (23 to 29 atoms): 802 to 1,837 s each on 16 vCPUs (AMD EPYC, Intel Xeon).", "relaxation of the likeliest forms by B3LYP-D4 in C-PCM water, in PySCF (26 atoms): 324 s on 8 vCPUs (AMD EPYC).", "a search of outer waters by a learned potential (OrbMol-v2, with a cheap continuum), 3 runs (62 to 65 atoms): 1,130 to 1,490 s each on 32 vCPUs (AMD EPYC).", "relaxation with outer waters by B3LYP-D4 in C-PCM water, in PySCF, 3 runs (62 to 65 atoms): 1,437 to 1,767 s each on 32 vCPUs (AMD EPYC).", "def2-TZVPD single points in PySCF, in three functionals in SMD water, 3 runs (62 to 65 atoms): 1,225 to 1,320 s each on 32 vCPUs (AMD EPYC, Intel Xeon).", "vibrations with outer waters by B3LYP-D4 in C-PCM water, in PySCF, 8 runs (64 to 65 atoms): 2,743 to 7,135 s each on 32 vCPUs (AMD EPYC, Intel Xeon)."]}